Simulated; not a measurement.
{"formula": "TaNb12Sb3", "space_group": "Pmmm", "property": "electric field gradients and quadrupole couplings", "method": {"name": "r²SCAN", "program": "dft", "known_error": "In our tests on 74 crystals, 83 quadrupole couplings of various elements lay typically 10% from the measured ones, and within 25% four times in five, though small ones can be far off."}, "notes": ["The gradients are for atoms at rest. Vzz is the tensor's principal value of largest size. A coupling is the size of eQVzz/h, for the isotope's tabulated quadrupole moment Q (Stone, IAEA, INDC(NDS)-0833, 2021). A site's number counts its element's sites in the structure's order.", "Spin–orbit coupling is left out, which can move the gradients at and beside Ta and Sb. In our tests it moved some heavy elements' by next to nothing, and Bi's in Bi₂Se₃ by over half."], "caution": "Some of these results are doubtful; see the notes after them.", "values": {"sites": {"Ta": {"Vzz_1e21_V_per_m2": -5.24, "asymmetry": 0.15, "isotope": "181Ta", "quadrupole_coupling_size_MHz": 402, "highest_NQR_line_MHz": 85.9}, "Nb1": {"Vzz_1e21_V_per_m2": -9.36, "asymmetry": 0.07, "isotope": "93Nb", "quadrupole_coupling_size_MHz": 72.5, "highest_NQR_line_MHz": 12.1}, "Nb2": {"Vzz_1e21_V_per_m2": 4.03, "asymmetry": 0.32, "isotope": "93Nb", "quadrupole_coupling_size_MHz": 31.2, "highest_NQR_line_MHz": 5.16}, "Nb3": {"Vzz_1e21_V_per_m2": -11.0, "asymmetry": 0.79, "isotope": "93Nb", "quadrupole_coupling_size_MHz": 85.1, "highest_NQR_line_MHz": 13.4}, "Nb4": {"Vzz_1e21_V_per_m2": -0.97, "asymmetry": 0.35, "isotope": "93Nb", "quadrupole_coupling_size_MHz": 7.48, "highest_NQR_line_MHz": 1.23}, "Nb5": {"Vzz_1e21_V_per_m2": -5.6, "asymmetry": 0.83, "isotope": "93Nb", "quadrupole_coupling_size_MHz": 43.3, "highest_NQR_line_MHz": 6.8}, "Sb1": {"Vzz_1e21_V_per_m2": -0.45, "asymmetry": 0.01, "Vzz_axis": "along b", "isotope": "121Sb", "quadrupole_coupling_size_MHz": 5.97, "highest_NQR_line_MHz": 1.79}, "Sb2": {"Vzz_1e21_V_per_m2": 0.58, "asymmetry": 0.86, "Vzz_axis": "along b", "isotope": "121Sb", "quadrupole_coupling_size_MHz": 7.55, "highest_NQR_line_MHz": 2.04}}}, "structure": {"cell": {"a": 5.282, "b": 5.287, "c": 10.555}, "sites": [["Ta", "1a", 0, 0, 0], ["Nb", "2k", 0.2435, 0.5, 0], ["Nb", "2l", 0.2519, 0.5, 0.5], ["Nb", "2s", 0.5, 0, 0.1209], ["Nb", "2s", 0.5, 0, 0.3742], ["Nb", "4u", 0, 0.2463, 0.2476], ["Sb", "1c", 0, 0, 0.5], ["Sb", "2t", 0.5, 0.5, 0.2496]], "relaxed_in": "r²SCAN", "starting_structure": "a guess, made by putting other elements into another crystal's structure, and relaxing or resizing it with learned potentials"}, "ground_state": {"method": "r²SCAN", "program": "dft", "energy_above_hull_meV_per_atom": 0, "magnetic_order": "none"}, "notes_on_the_results": {"notes": ["At Sb1, a coarser mesh of k-points changes the gradient by 9%.", "By Löwdin's projections, Sb1's p orbital along the axis of Vzz holds 1.17 electrons, and the two across it 1.16 each on average; Sb2's p orbital along the axis of Vzz holds 1.16 electrons, and the two across it 1.16 each on average. These counts move charge from anions to cations, so they compare only between sites with like neighbours, and to about 0.03 electron. In our tests an imbalance of under 0.2 electron followed the gradient poorly.", "At Ta, Nb1, Nb2, Nb3, Nb4 and Nb5, a coarser mesh of k-points may change the gradient by up to a quarter, or by 0.04 × 10²¹ V/m² where it is small.", "Where the asymmetry is near 1, Vzz's sign and axis say little."]}, "run_times": {"this_property": ["r²SCAN single point with electric field gradients, 2 runs (16 atoms): 12 s (294 k-points) and 17 s (648 k-points) on 16 vCPUs (AMD EPYC).", "r²SCAN single point (16 atoms, 294 k-points): 17 s on 16 vCPUs (AMD EPYC).", "Together these used 12 vCPU-minutes."]}}